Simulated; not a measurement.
{"formula": "CoTa2O6", "space_group": "P4_2/mnm", "property": "relaxed structure and ground state", "method": {"name": "r²SCAN+U (U = 2.3 eV on Co)", "program": "dft", "spin_orbit_shift_from": {"band gap": "r²SCAN+U+SOC", "formation energy": "r²SCAN+U+SOC"}, "in_general": "The crystal is relaxed with density functional theory in a plane-wave PAW code, using r²SCAN+U, with spin. That is r²SCAN, a meta-GGA functional, with Dudarev's U of 1.4 eV on Ti, 1 eV on V, 1 eV on Cr, 1.7 eV on Mn, 2.5 eV on Fe, 2.3 eV on Co, 2.4 eV on Ni, 2.7 eV on Mo and 3 eV on W. DFT starts from a learned potential's guess (PET-MAD or PET-OMat) where that lies near the starting structure, and from the starting structure too where the guess goes far. A few collinear magnetic orders are tried wherever a moment survives, and the relaxation keeps the starting symmetry unless such an order, or an order of the orbitals, lowers it. All this is at 0 K, for perfectly ordered crystals, without zero-point energy, spin–orbit coupling or long-range dispersion forces. Each U acts on the metal's d orbitals, made orthogonal to its neighbours' orbitals. Shinagawa et al. fitted the values to oxides' enthalpies and cathodes' voltages (2026, arXiv:2611.35542), and we refitted V's and Fe's to measured enthalpies, since theirs act on other orbitals and are too strong on these. With a U the d electrons can settle in several states, so the DFT code searches for the lowest within the cell. Where its orbitals have less symmetry than the crystal, the atoms are free to follow. Bonding puts some charge into orbitals that are formally empty, most often under 0.4 of an electron for each orbital and spin, but up to about 0.75 in those that point at the anions around trivalent or tetravalent Mn or Ni. So a d shell's printed occupations add up to more than its ion's count, by about 0.3 for a divalent ion in an oxide, 1 for a trivalent one, 2 for a tetravalent one, and 2 to 4.5 where it is formally empty.", "caveats": ["The reference energies of O₂, F₂, Cl₂ and each metal with a U, and most values of U, were fitted to measured formation enthalpies, which may have included this crystal's."]}, "caution": "Some of these results are doubtful; see the notes after them.", "structure": {"cell": {"a": 4.749, "c": 9.162}, "sites": [["Co", "2a", 0, 0, 0], ["Ta", "4e", 0, 0, 0.331], ["O", "4f", 0.3114, 0.3114, 0], ["O", "8j", 0.2954, 0.2954, 0.3231]], "relaxed_in": "r²SCAN+U (U = 2.3 eV on Co)", "starting_structure": "a measured one from the Crystallography Open Database", "before_relaxation": {"space_group": "P4_2/mnm", "cell": {"a": 4.736, "c": 9.171}, "sites": [["Co", "2a", 0, 0, 0], ["Ta", "4e", 0, 0, 0.3304], ["O", "4f", 0.3109, 0.3109, 0], ["O", "8j", 0.2967, 0.2967, 0.3255]]}}, "values": {"volume_Å3_per_atom": 11.48, "density_g_per_cm3": 8.31, "formation_energy_eV_per_atom": -2.815, "band_gap_eV": 3.14, "least_direct_gap_eV": 3.17, "formation_energy_with_spin_orbit_eV_per_atom": -2.811, "band_gap_with_spin_orbit_eV": 3.13, "magnetic_order": "antiferromagnetic", "net_spin_moment_μB_per_formula_unit": 0.0, "largest_atomic_spin_moment_μB": 2.63}, "measured": ["Measured at an unlisted temperature: a = 4.736 Å and c = 9.171 Å (Reimers et al., Journal of Solid State Chemistry 83, 20, 1989; COD 1530640). The relaxed volume is 0.5% larger. In the measured cell, the relaxed fractional coordinates put every atom within 0.03 Å of its measured place."], "notes_on_the_results": {"notes": ["Relaxed CoTa₂O₆: space group P4_2/mnm, 18 atoms in the primitive cell, 11.48 Å³ per atom, 8.31 g/cm³", "Neighbours: Co has 6 O (2 at 2.09 and 4 at 2.13 Å) [CoO₆ octahedron, angles 81 to 99°]. Ta has 6 O (2 at 1.97, 2 at 1.99 and 2 at 2.00 Å) [TaO₆ octahedron, angles 79 to 96°]. O1 has 2 Ta at 2.00 Å and 1 Co at 2.09 Å. O2 has 2 Ta at 1.97 and 1.99 Å and 1 Co at 2.13 Å. The shortest Co–Ta distance is 3.03 Å and Ta–Ta 3.10 Å.", "Formation energy: −2.815 eV per atom, from Co's fitted energy, bcc Ta (space group Im-3m) and O₂'s fitted energy.", "Magnetism: antiferromagnetic, with no net moment. Spins are opposed in half of the Co–Co pairs at 4.75 Å and in half at 5.68 Å. The spins form (100) layers 2.4 Å apart, two up and two down. The moments within atomic spheres, whose radii are about 0.4 of each atom's shortest bond and so grow with it, are Co ±2.63 μB.", "This is the lowest state found from six collinear starts. On the structure relaxed from parallel spins, rougher runs with fewer k-points give the states these energies in meV per Co, by the share of Co–Co pairs that are opposed: this order (half at 4.75 Å and half at 5.68 Å), −2.5; parallel, 0; all at 4.75 Å and half at 5.68 Å, +0.3; none at 4.75 Å and half at 5.68 Å, +0.4. With the full k-points, and relaxed only where that promised a gain, this state lies 2.5 meV per Co below parallel spins. This order promised next to none, so its structure is the one to which the parallel start relaxed. The list leaves out further states, from +0.8 up.", "Occupations of the d shells' natural orbitals, out of 1 for each spin, with U = 2.3 eV on Co: Co, majority 1.00 × 2, 0.99 × 3 and minority 0.99, 0.98, 0.11 × 2, 0.04.", "These electrons may settle in several states, and this is the lowest that a search found in this cell.", "Band gap (r²SCAN+U): 3.14 eV, indirect. The least direct gap is 3.17 eV. That is in the zone of the magnetic cell, which is twice as large as the crystal's primitive cell and folds its bands.", "Band gap in r²SCAN+U, with spin–orbit coupling: 3.13 eV, against 3.14 eV without it.", "Spin moments in μB with the coupling (and without it, on the same k-mesh), started from the ground state's own along c: Co 2.62 (2.63). Orbital moments aren't counted.", "In r²SCAN+U the coupling raises the formation energy by 0.004 eV per atom, to −2.811."]}, "run_times": {"this_calculation": ["r²SCAN+U single point, 13 runs: from 4 s (18 atoms, 36 k-points, light settings) to 26 s (36 atoms, 24 k-points, spin-polarised) on 4 vCPUs (AMD EPYC), summing to 2.5 min.", "r²SCAN+U single point, 4 runs (36 atoms, spin-polarised): from 9 s (3×3×3 k-mesh, light settings) to 39 s (96 k-points) on 16 vCPUs (AMD EPYC), summing to 91 s.", "r²SCAN+U search for the lowest filling of the orbitals, 2 runs (spin-polarised, light settings): 16 s (36 atoms, 12 k-points) and 61 s (18 atoms, 18 k-points) on 4 vCPUs (AMD EPYC).", "r²SCAN+U relaxation (18 atoms, 75 k-points, spin-polarised, 5 steps): 9 s on 16 vCPUs (Intel Xeon).", "r²SCAN+U single point with band energies, 2 runs (36 atoms, 96 k-points, spin-polarised): 47 s (bands at 29 k-points) and 92 s (bands at 55 k-points) on 16 vCPUs.", "r²SCAN+U+SOC single point with band energies (36 atoms, 24 k-points, bands at 14 k-points): 4.2 min on 16 vCPUs (AMD EPYC).", "Together these used 2.4 vCPU-hours."]}}